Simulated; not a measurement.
{"formula": "Sc6Rh7Al16", "space_group": "Fm-3m", "property": "phonon-limited electrical resistivity", "method": {"name": "Harmonic phonons and their coupling to the electrons by linear response in r²SCAN, without spin–orbit coupling, and then the Boltzmann equation, whose result our own script scales to the converged plasma energy", "program": "dft", "known_error": "In our tests it gave 0.35 to 1.6 times the measured resistivities of 37 compounds, and typically 0.85 times."}, "notes": ["The mesh of phonons stands for a supercell 12 Å wide. The electrons' smearing of 0.4 eV, with which the phonons were calculated, can hide a weak charge-density wave. For the sums over the Fermi surface, the phonons and their coupling were interpolated onto a much denser mesh.", "The wire is a square one along an edge of the cubic cell, whose walls scatter every electron diffusely. Wires in other directions may differ: in our two tests on cubic metals, they gave up to 7% more in NiAl, and about twice as much in ReO₃.", "In our tests on 20 superconductors, λ in r²SCAN was typically 1.5 times the value inferred from experiment."], "caution": "Some of these results are doubtful; see the notes after them.", "values": {"resistivity_300K_microohm_cm": 94, "resistivity_rise_300K_percent_per_K": 0.37, "resistivity_77K_microohm_cm": 15, "resistivity_of_8nm_wire_along_best_of_three_axes_300K_microohm_cm": 130, "current_weighted_mean_free_path_300K_nm": 4.2, "drude_lifetime_300K_fs": 11, "electronic_thermal_conductivity_by_wiedemann_franz_300K_W_per_m_K": 7.8, "plasma_energy_eV": 2.2, "root_mean_square_fermi_speed_1e6_m_per_s": 0.28, "states_of_both_spins_at_fermi_level_per_eV_per_atom": 0.36, "electron_phonon_coupling_lambda": 0.39, "transport_electron_phonon_coupling": 0.39, "phonon_energy_below_which_half_of_the_transport_coupling_lies_meV": 15, "phonon_energy_below_which_half_of_the_resistivity_at_77K_lies_meV": 12}, "structure": {"cell": {"a": 12.3}, "sites": [["Sc", "24e", 0.2949, 0, 0], ["Rh", "4a", 0, 0, 0], ["Rh", "24d", 0, 0.25, 0.25], ["Al", "32f", 0.1197, 0.1197, 0.1197], ["Al", "32f", 0.3327, 0.3327, 0.3327]], "relaxed_in": "r²SCAN", "starting_structure": "a calculated one from the Materials Project"}, "ground_state": {"method": "r²SCAN", "program": "dft", "energy_above_hull_meV_per_atom": 4, "magnetic_order": "none"}, "notes_on_the_results": {"notes": ["The density of states is averaged over much less than 0.1 eV, and a mean over that range differs from it.", "In μΩ cm, the resistivity is 1207 times the transport coupling, λ_tr, over the square of the plasma energy in eV, times 0.95 for how fully 300 K excites the phonons, and times 0.97 for the rest: the current favours the states that scatter least, and the bands change within kT of the Fermi level. The rise with temperature and the value at 77 K are by Ziman's formula, which at 77 K lay 10 to 80% above the full Boltzmann equation in our tests.", "The mean free path isn't scaled to the converged plasma energy, and its convergence with the mesh for the Fermi surface wasn't checked. With an eighth of the points on the mesh for the Fermi surface, the resistivity comes out 14% higher, and the wire's differs by 20%. That is usually mostly the coarser mesh's own error, and no error bar. The full mesh's density of states is within 3% of the converged one. The phonons' own mesh wasn't refined. At q = (0.5, 0.5, 0.5) in the reciprocal axes of the cell that is given, where a distortion would double the primitive cell, the phonons are merely interpolated, so an instability there could be missed."]}, "run_times": {"this_property": ["r²SCAN single point (29 atoms, 3×3×3 k-mesh): 12 s on 4 vCPUs (AMD EPYC).", "r²SCAN single point (29 atoms, 6×6×6 k-mesh): 8 s on 16 vCPUs (AMD EPYC).", "r²SCAN relaxation (29 atoms, 5×5×5 k-mesh, 3 steps): 11 s on 16 vCPUs (AMD EPYC).", "r²SCAN DFPT electron–phonon coupling with its ground state, Boltzmann resistivity and Eliashberg equations (29 atoms, 108 k-points, 4-point q-mesh, 2,048-point fine k- and q-mesh): 4.1 h on 60 vCPUs (Intel Xeon).", "Together these used 249 vCPU-hours."]}}